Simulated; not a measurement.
{"material": "amorphous SiO₂/largely crystalline HfO₂ with an oxide layer of 50% Bi and 50% Ca", "family": "dipole layers between amorphous silica and largely crystalline hafnia", "design": {"dopant": "Ca", "codopant": "Bi", "share": 50}, "added_cations_1e14_per_cm2": {"Bi": 3.63, "Ca": 3.63}, "method": "Learned potentials made this structure. NEP89 quenched the two films, and PET-MAD relaxed them, and then, with every mass set to 25 u, melted the middle of the stack at 5000 K, held it at 3200 K for 4.5 ps, cooled it to 1400 K in 9 ps and then to 100 K, and relaxed it. r²SCAN at 500 eV (PAW, Γ point, dipole correction) then relaxed it for up to 12 steps, towards 0.12 eV/Å. Atoms tagged 0 stayed where the potentials put them, and those tagged 2 moved as one body. The undoped stacks' and crystalline oxides' values were calculated beforehand in the DFT code, with the same PAW files. A threshold shift is the vacuum step of a blank, which is the same stack with a layer of HfO₂, less this stack's.", "check_against_measurements": "This method missed its check: for six elements, differences between mean shifts were 0.32 V off, where 0.25 was allowed and predicting no change gives 0.44. That supports a large change's direction, and not its size. The other quantities are unchecked. No measured shift was compared for Bi. No measured shift was compared for Ca.", "limits": "There is no silicon channel, gate metal or fixed charge, and the layer was put at the interface by hand. The potentials have no explicit long-range electrostatics. PET-MAD's energies favour large dipoles more than r²SCAN's do, so it probably exaggerates differences between layers. The slab's free faces can set its gap. The melt's height is fixed by an assumed volume for each oxide, which the added thickness mostly repeats.", "note": "This is one small glass. Its step scatters from glass to glass by 0.6 to 1.2 V, depending on the layer, so only the mean of many is a prediction. A state's shares are as the DFT code divides it among the atoms, and another division would give other shares.", "zero_of_the_shifts": "The blank only adds HfO₂ to HfO₂, which should shift nothing, yet its vacuum step lies 0.26 ± 0.05 V from that of the stack with no layer, for an unknown cause. So the zero of these shifts is unsure by about that much, and those from the blank were mostly more negative than the measured ones.", "threshold_shift_of_all_cells_V": {"mean": -0.897, "standard_error": 0.081, "cells": 127, "mean_from_the_stack_with_no_layer": -0.626}, "r2SCAN": {"vacuum_step_hafnia_less_silica_eV": 0.904, "slab_gap_eV": 3.357, "highest_filled_state_shares": {"O": 0.95, "Si": 0.0, "Hf": 0.04, "Bi": 0.0, "Ca": 0.0}, "lowest_empty_state_shares": {"O": 0.63, "Si": 0.15, "Hf": 0.02, "Bi": 0.17, "Ca": 0.03}, "threshold_shift_V": -2.81, "largest_force_left_eV_per_angstrom": 0.088, "dopants": {"Bi": {"effective_coordination_number": 3.9, "oxygen_bond_angstrom": 2.233, "share_of_its_oxygens_on_Si": 0.25, "share_of_its_oxygens_on_Hf": 0.81}, "Ca": {"effective_coordination_number": 4.26, "oxygen_bond_angstrom": 2.3, "share_of_its_oxygens_on_Si": 0.58, "share_of_its_oxygens_on_Hf": 0.53}}, "Si_O_Si_bridges": 42, "oxygens_on_one_Si": 12, "O_O_bonds": 0}, "structure_from_the_learned_potentials": {"cell_angstrom": [10.5, 10.5, 29.0], "elements": "O O O O O Si O Si O O O O Si O Si O Si O Si O O O O Si O Si Si Si O Si O O O Si O Si Si O Si Si O O Si O O Si O Si O O O O O O O Si Si O O O O Si O O O O O O Si O O Si O Hf O O O O Hf Hf O O Hf O O Hf O O Hf O Hf O O O O O Hf O Hf O O O O O O O Hf O O O Hf Hf Hf O O Hf O Hf Hf O O O Hf Hf Hf O O O O O O Hf Hf Hf O O Hf O O O O O O Hf Bi O Bi O O Ca O Bi Bi O O O O Ca O O Ca Ca", "tags": "000101110101011001100000000101101110000000101101110011000101111110111101122221211211221121212222121122221221211221121212221111222112111211111212111111111111111111", "positions_angstrom": [[1.98, 3.914, 7.916], [7.871, 2.614, 8.034], [5.545, 5.747, 6.538], [5.326, 8.43, 10.464], [4.013, 0.08, 5.958], [0.232, 0.557, 11.895], [3.49, 4.356, 10.665], [0.888, 2.862, 13.644], [9.98, 6.447, 5.157], [8.259, 4.087, 10.264], [4.756, 4.007, 8.306], [4.546, 0.523, 10.843], [0.583, 4.335, 8.646], [7.403, 9.717, 9.629], [4.222, 9.48, 11.146], [0.914, 9.46, 8.896], [7.845, 2.907, 6.419], [10.481, 2.006, 12.56], [2.079, 10.419, 9.499], [8.814, 4.104, 5.898], [8.344, 1.584, 5.584], [6.611, 7.559, 8.216], [1.002, 4.284, 5.503], [5.262, 9.753, 6.574], [1.362, 9.98, 6.382], [8.335, 0.04, 6.106], [10.143, 5.045, 5.997], [0.282, 8.997, 14.093], [5.351, 8.254, 5.951], [6.658, 5.542, 13.997], [0.222, 7.725, 13.059], [2.798, 0.661, 8.21], [0.028, 3.278, 14.948], [8.036, 0.2, 10.765], [4.067, 9.013, 12.642], [9.176, 7.733, 5.795], [5.084, 4.227, 6.736], [10.095, 8.07, 7.092], [2.203, 3.553, 6.328], [0.196, 9.522, 7.447], [6.27, 3.27, 6.168], [4.989, 9.603, 8.161], [5.495, 1.569, 11.692], [9.394, 0.018, 7.361], [8.72, 1.491, 10.147], [4.951, 4.095, 9.934], [2.123, 1.965, 6.023], [2.064, 4.881, 11.3], [9.463, 9.124, 14.987], [5.932, 5.359, 10.38], [6.756, 10.362, 6.446], [8.835, 9.25, 5.177], [0.91, 4.994, 10.101], [5.058, 5.723, 13.755], [10.26, 2.956, 8.819], [2.582, 0.539, 6.611], [6.294, 7.138, 6.668], [2.903, 9.246, 10.232], [7.734, 7.048, 5.987], [2.256, 6.387, 11.779], [8.405, 6.695, 10.561], [7.556, 5.418, 10.932], [7.396, 5.301, 12.551], [1.507, 4.057, 12.62], [0.862, 10.222, 13.133], [10.331, 5.324, 7.599], [5.636, 2.79, 10.596], [1.308, 0.777, 10.664], [8.733, 2.856, 9.354], [6.921, 0.721, 11.803], [3.7, 4.014, 5.92], [6.129, 8.834, 9.102], [9.337, 6.963, 17.417], [1.885, 7.26, 22.316], [5.382, 0.577, 23.843], [0.134, 0.89, 22.017], [5.381, 3.384, 23.781], [9.662, 9.366, 18.781], [8.885, 2.01, 22.311], [7.204, 3.031, 19.574], [9.087, 2.067, 20.176], [1.882, 0.577, 23.838], [3.678, 8.731, 19.736], [5.861, 4.33, 18.878], [5.386, 8.637, 23.79], [5.386, 7.261, 22.32], [5.11, 9.991, 18.996], [2.273, 9.915, 18.902], [3.635, 9.926, 23.415], [3.929, 10.189, 16.253], [0.136, 9.928, 23.413], [7.027, 9.668, 16.517], [3.634, 0.891, 22.023], [8.885, 5.825, 23.841], [5.38, 5.823, 23.843], [7.138, 8.669, 21.838], [10.348, 3.772, 19.787], [0.134, 6.143, 22.021], [9.967, 5.122, 16.839], [3.805, 7.608, 18.051], [1.883, 5.824, 23.836], [3.634, 6.144, 22.021], [1.881, 3.384, 23.776], [7.134, 6.145, 22.028], [0.099, 2.993, 17.887], [3.628, 3.414, 21.826], [0.132, 4.673, 23.406], [7.161, 1.67, 18.027], [0.134, 8.664, 21.835], [1.636, 8.686, 14.988], [1.502, 2.56, 16.514], [3.63, 4.674, 23.407], [5.383, 2.01, 22.314], [4.321, 5.472, 16.816], [10.076, 6.065, 15.078], [7.136, 9.927, 23.419], [5.346, 2.189, 20.214], [1.883, 2.009, 22.307], [5.423, 6.201, 18.449], [1.888, 8.635, 23.785], [8.883, 3.386, 23.78], [0.129, 3.415, 21.822], [5.638, 0.317, 17.262], [8.139, 7.996, 16.128], [2.193, 9.465, 16.95], [1.103, 0.607, 16.763], [7.132, 3.418, 21.828], [7.134, 0.895, 22.03], [8.886, 8.636, 23.793], [1.892, 7.508, 20.14], [0.553, 5.475, 18.761], [7.132, 4.675, 23.412], [2.469, 5.989, 17.862], [3.675, 3.177, 19.574], [8.831, 7.29, 20.22], [8.889, 0.578, 23.84], [0.032, 7.622, 19.16], [1.827, 2.431, 20.142], [5.349, 7.38, 20.167], [8.599, 4.513, 19.617], [2.148, 2.152, 14.42], [3.643, 8.668, 21.833], [5.58, 2.047, 16.055], [8.886, 7.263, 22.321], [7.481, 8.808, 19.498], [7.278, 6.785, 14.828], [4.53, 3.843, 15.336], [8.27, 4.166, 16.88], [1.33, 7.648, 17.431], [0.327, 0.701, 19.185], [6.632, 4.115, 14.819], [1.432, 6.389, 14.328], [7.764, 2.422, 15.951], [6.873, 7.372, 17.81], [1.624, 4.807, 16.41], [3.164, 2.714, 17.632], [4.87, 1.873, 13.096], [10.41, 7.467, 10.878], [9.425, 10.094, 11.464], [3.401, 5.119, 19.38], [3.528, 0.293, 14.063], [4.485, 6.76, 11.974]]}, "structure_after_r2SCAN": {"cell_angstrom": [10.5, 10.5, 29.0], "elements": "O O O O O Si O Si O O O O Si O Si O Si O Si O O O O Si O Si Si Si O Si O O O Si O Si Si O Si Si O O Si O O Si O Si O O O O O O O Si Si O O O O Si O O O O O O Si O O Si O Hf O O O O Hf Hf O O Hf O O Hf O O Hf O Hf O O O O O Hf O Hf O O O O O O O Hf O O O Hf Hf Hf O O Hf O Hf Hf O O O Hf Hf Hf O O O O O O Hf Hf Hf O O Hf O O O O O O Hf Bi O Bi O O Ca O Bi Bi O O O O Ca O O Ca Ca", "tags": "000101110101011001100000000101101110000000101101110011000101111110111101122221211211221121212222121122221221211221121212221111222112111211111212111111111111111111", "positions_angstrom": [[1.98, 3.914, 7.916], [7.871, 2.614, 8.034], [5.545, 5.747, 6.538], [5.33, 8.382, 10.42], [4.013, 0.08, 5.958], [0.272, 0.538, 11.835], [3.509, 4.158, 10.607], [0.947, 2.808, 13.542], [9.98, 6.447, 5.157], [8.304, 4.116, 10.164], [4.756, 4.007, 8.306], [4.617, 0.466, 10.768], [0.583, 4.335, 8.646], [7.418, 9.709, 9.601], [4.242, 9.441, 11.1], [0.914, 9.46, 8.896], [7.845, 2.907, 6.419], [10.472, 1.972, 12.501], [2.084, 10.417, 9.491], [8.814, 4.104, 5.898], [8.344, 1.584, 5.584], [6.611, 7.559, 8.216], [1.002, 4.284, 5.503], [5.262, 9.753, 6.574], [1.362, 9.98, 6.382], [8.335, 0.04, 6.106], [10.143, 5.045, 5.997], [0.533, 8.916, 13.933], [5.351, 8.254, 5.951], [6.838, 5.379, 13.893], [0.478, 7.65, 12.915], [2.798, 0.661, 8.21], [0.134, 3.168, 14.882], [8.077, 0.165, 10.749], [4.137, 8.968, 12.592], [9.176, 7.733, 5.795], [5.084, 4.227, 6.736], [10.095, 8.07, 7.092], [2.203, 3.553, 6.328], [0.196, 9.522, 7.447], [6.27, 3.27, 6.168], [4.989, 9.603, 8.161], [5.553, 1.513, 11.631], [9.394, 0.018, 7.361], [8.716, 1.479, 10.131], [4.992, 4.034, 9.926], [2.123, 1.965, 6.023], [2.155, 4.817, 11.247], [9.742, 8.998, 14.851], [5.944, 5.323, 10.345], [6.756, 10.362, 6.446], [8.835, 9.25, 5.177], [0.952, 5.006, 10.08], [5.245, 5.588, 13.675], [10.26, 2.956, 8.819], [2.582, 0.539, 6.611], [6.294, 7.138, 6.668], [2.897, 9.242, 10.222], [7.734, 7.048, 5.987], [2.465, 6.305, 11.687], [8.398, 6.719, 10.454], [7.588, 5.421, 10.836], [7.544, 5.202, 12.426], [1.542, 4.014, 12.538], [1.004, 10.189, 12.987], [10.331, 5.324, 7.599], [5.731, 2.728, 10.531], [1.322, 0.827, 10.596], [8.743, 2.837, 9.344], [6.965, 0.659, 11.798], [3.7, 4.014, 5.92], [6.141, 8.833, 9.094], [9.721, 6.669, 17.169], [2.312, 6.832, 22.004], [5.809, 0.15, 23.532], [0.561, 0.463, 21.705], [5.808, 2.957, 23.47], [10.047, 9.05, 18.473], [9.312, 1.582, 21.999], [7.614, 2.716, 19.314], [9.491, 1.721, 19.868], [2.309, 0.15, 23.527], [4.079, 8.377, 19.466], [6.228, 3.995, 18.655], [5.813, 8.21, 23.478], [5.813, 6.834, 22.008], [5.462, 9.671, 18.738], [2.597, 9.538, 18.703], [4.062, 9.498, 23.103], [4.298, 9.915, 16.031], [0.563, 9.5, 23.101], [7.363, 9.389, 16.313], [4.061, 0.464, 21.712], [9.312, 5.397, 23.529], [5.807, 5.396, 23.532], [7.566, 8.242, 21.527], [10.749, 3.474, 19.536], [0.561, 5.716, 21.71], [10.289, 4.806, 16.574], [4.198, 7.284, 17.773], [2.31, 5.396, 23.525], [4.061, 5.717, 21.709], [2.308, 2.957, 23.464], [7.561, 5.718, 21.716], [0.408, 2.724, 17.622], [4.055, 2.986, 21.514], [0.559, 4.246, 23.094], [7.565, 1.382, 17.736], [0.561, 8.237, 21.524], [1.932, 8.659, 14.76], [1.834, 2.314, 16.315], [4.057, 4.246, 23.096], [5.81, 1.582, 22.003], [4.684, 5.148, 16.582], [10.36, 5.878, 14.837], [7.563, 9.5, 23.108], [5.766, 1.8, 19.893], [2.31, 1.582, 21.996], [5.819, 5.86, 18.163], [2.315, 8.208, 23.473], [9.31, 2.958, 23.468], [0.556, 2.988, 21.511], [5.999, 0.038, 17.041], [8.492, 7.738, 15.948], [2.591, 9.183, 16.753], [1.531, 0.357, 16.541], [7.559, 2.991, 21.517], [7.562, 0.467, 21.718], [9.313, 8.209, 23.481], [2.321, 7.077, 19.788], [0.912, 5.166, 18.475], [7.56, 4.247, 23.1], [2.843, 5.684, 17.652], [4.102, 2.84, 19.314], [9.236, 6.943, 19.909], [9.316, 0.151, 23.529], [0.418, 7.32, 18.868], [2.251, 2.061, 19.824], [5.77, 7.036, 19.866], [9.002, 4.194, 19.421], [2.223, 2.031, 14.195], [4.07, 8.24, 21.522], [5.912, 1.784, 15.832], [9.313, 6.836, 22.009], [7.862, 8.472, 19.252], [7.536, 6.606, 14.661], [4.794, 3.528, 15.142], [8.532, 3.948, 16.693], [1.726, 7.33, 17.06], [0.686, 0.387, 18.928], [6.874, 3.917, 14.623], [1.74, 6.327, 14.285], [8.08, 2.19, 15.731], [7.26, 7.064, 17.562], [1.973, 4.551, 16.132], [3.536, 2.438, 17.329], [4.892, 1.825, 13.011], [10.462, 7.345, 10.841], [9.472, 10.069, 11.41], [3.797, 4.768, 19.12], [3.612, 0.168, 14.001], [4.638, 6.754, 12.024]]}, "run_times": ["melt and quench of 2 cells with the learned potential PET-MAD, 64 runs (162 atoms): 3,067 to 6,773 s each on 4 vCPUs (AMD EPYC, Intel Xeon).", "r²SCAN relaxation, 128 runs (162 atoms): 112 to 903 s each on 16 vCPUs (AMD EPYC, Intel Xeon).", "HSE06 single point, 4 runs (162 atoms): 463 to 796 s each on 16 vCPUs (AMD EPYC)."]}